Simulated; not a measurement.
{"formula": "ScCrN2", "space_group": "R-3m", "property": "refractive index and optical absorption", "method": {"name": "r²SCAN by independent particles, moved to HSE06's gap, without excitons, local fields, phonons or spin–orbit coupling", "program": "dft", "known_error": "We have no test on magnets, and in our tests on 54 other crystals with direct gaps over 1.2 eV, it missed the refractive index measured below the gap by 3% on average."}, "notes": ["In a magnet one shift for all transitions is crude, and those within an ion's own shell, which colour many such crystals, are missing. Its magnetic order, with its orbitals, has less symmetry than the given structure, and so adds to any difference between polarisations. Domains, or warmth, would average that part out.", "HSE06 can open a false gap in a magnetic chalcogenide, pnictide or intermetallic compound of V, Cr, Fe, Co or Ni that is really a metal, or make a real gap far too wide: in one of our tests three times the measured one.", "The onsets share the error of HSE06's gap. In our tests on 44 magnetic insulators of 3d metals, HSE06 missed the measured gap, mostly an edge of absorption, by 0.7 eV on average, and was usually too wide.", "The remaining notes are on the crystal's structure and ground state.", "r²SCAN can choose the wrong magnetic order, or give one to a crystal that really has none."], "caution": "Some of these results are doubtful; see the notes after them.", "values": {"refractive_index_at_long_wavelengths": 3.14, "electronic_permittivity": 9.86, "refractive_index_at_589_nm": 3.52, "refractive_index_at_589_nm_by_polarisation": {"across c": 3.55, "along c": 3.47}, "birefringence_at_long_wavelengths": 0.048, "birefringence_at_589_nm": 0.11, "abbe_number": null, "onset_of_direct_absorption_at_1_per_μm_eV": 2.51, "onset_above_band_gap_eV": 0.05, "onset_of_direct_absorption_at_10_per_μm_eV": 2.8, "direct_absorption_at_589_nm_per_μm": 0, "efficiency_of_an_ideal_solar_cell_0.5_μm_thick_by_direct_absorption_percent": 11.8}, "structure": {"cell": {"a": 3.064, "c": 14.709}, "sites": [["Sc", "3a", 0, 0, 0], ["Cr", "3b", 0, 0, 0.5], ["N", "6c", 0, 0, 0.2449]], "relaxed_in": "r²SCAN", "starting_structure": "a calculated one from the Alexandria database"}, "ground_state": {"method": "r²SCAN", "program": "dft", "energy_above_hull_meV_per_atom": 0, "magnetic_order": "antiferromagnetic"}, "notes_on_the_results": {"notes": ["Every transition is moved up by 0.78 eV, which makes the least direct gap 2.51 eV, as in HSE06. The band gap in HSE06 is 2.47 eV, and without phonons nothing is absorbed between the two.", "The transition across r²SCAN's least direct gap is weak: its Kane energy 2|p|²/m is 0.20 eV, as a mean over polarisations (0.21 across c and 0.16 along c). The first transition at that point whose mean Kane energy is 1 eV or more lies 1.73 eV higher.", "Some polarisation reaches 1 per μm at 2.51 eV, and at 2.64 eV all of them do, a spread of 0.12 eV. By axis, it is first reached at 2.51 eV across c and 2.52 eV along c.", "Up to 10 eV, the mean ε₂, smoothed, has peaks of 14 at 3.8 eV and 12 at 5.2 eV.", "The mean index rises by 0.5630 from 656 to 486 nm, for an Abbe number of 4.5, which doesn't count, since the crystal absorbs at or near those wavelengths.", "Sunlight (AM1.5G) offers 6.6 mA/cm² above the band gap of 2.47 eV, of which a film 500 nm thick on a mirror, with no reflection at its front, absorbs 5.9. With only the radiative loss of a perfect absorber with that gap, a film's efficiency would be 11.8%.", "The order of its spins splits polarisations that the given structure makes alike, so the spread of the onsets is unsure, and the birefringence may owe something to that order.", "The remaining notes are on the crystal's structure and ground state.", "A non-collinear magnetic order, of which none was calculated, is likely to be lower.", "In its magnetic order, a distortion shifts atoms by up to 0.04 Å, which is averaged out in the structure that is given.", "Without a U, the gap in r²SCAN of a compound with moments on an open d shell can be several times too narrow."]}, "run_times": {"this_property": ["HSE06 single point with band energies (16 atoms, 48 k-points, bands at 9 k-points, spin-polarised): 40 s on 16 vCPUs (AMD EPYC).", "r²SCAN single point with independent-particle optics, 2 runs (16 atoms, 400 k-points, spin-polarised): 47 s (1 k-point for the optics, 62 empty bands) and 14 min (80 empty bands) on 16 vCPUs (AMD EPYC).", "Together these used 4.1 vCPU-hours."]}}